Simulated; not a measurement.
{"formula": "Y4MgPd5", "space_group": "P4/mmm", "property": "electric field gradients and quadrupole couplings", "method": {"name": "r²SCAN", "program": "our DFT code", "known_error": "In our tests on 74 crystals, 83 quadrupole couplings of various elements lay typically 10% from the measured ones, and within 25% four times in five, though small ones can be far off."}, "notes": ["The gradients are for atoms at rest. Vzz is the tensor's principal value of largest size. A coupling is the size of eQVzz/h, for the isotope's tabulated quadrupole moment Q (Stone, IAEA, INDC(NDS)-0833, 2021). A site's number counts its element's sites in the structure's order."], "caution": "Some of these results are doubtful; see the notes after them.", "values": {"sites": {"Y1": {"Vzz_1e21_V_per_m2": 0.3, "asymmetry": 0.0}, "Y2": {"Vzz_1e21_V_per_m2": -1.11, "asymmetry": 0.0}, "Mg": {"Vzz_1e21_V_per_m2": 0.61, "asymmetry": 0.0, "Vzz_axis": "along c", "isotope": "25Mg", "quadrupole_coupling_size_MHz": 2.95, "highest_NQR_line_MHz": 0.886}, "Pd1": {"Vzz_1e21_V_per_m2": 1.03, "asymmetry": 0.0, "isotope": "105Pd", "quadrupole_coupling_size_MHz": 16.4, "highest_NQR_line_MHz": 4.91}, "Pd2": {"Vzz_1e21_V_per_m2": -2.78, "asymmetry": 0.0, "isotope": "105Pd", "quadrupole_coupling_size_MHz": 44.3, "highest_NQR_line_MHz": 13.3}, "Pd3": {"Vzz_1e21_V_per_m2": null}}}, "structure": {"cell": {"a": 3.46, "c": 16.994}, "sites": [["Y", "2g", 0, 0, 0.1883], ["Y", "2g", 0, 0, 0.3956], ["Mg", "1a", 0, 0, 0], ["Pd", "1d", 0.5, 0.5, 0.5], ["Pd", "2h", 0.5, 0.5, 0.0857], ["Pd", "2h", 0.5, 0.5, 0.2911]], "relaxed_in": "r²SCAN", "starting_structure": "a calculated one from the Alexandria database"}, "ground_state": {"method": "r²SCAN", "program": "our DFT code", "energy_above_hull_meV_per_atom": 36, "magnetic_order": "none"}, "notes_on_the_results": {"notes": ["In 10²¹ V/m², Vzz comes out as −0.17 (asymmetry 0.00) at Pd3. That isn't given as a value, since it changes much with the k-points.", "The gradient at Pd1 and Pd2 is what is left of large parts that cancel. In our repeats of gradients over 0.3 × 10²¹ V/m² that passed our other checks, our DFT code's and VASP's sizes differed by over a quarter at 3 of 36 sites of Pd and 12 of 55 of Pt.", "At Y1, Y2, Pd1 and Pd2, a coarser mesh of k-points may change the gradient by up to a quarter, or by 0.04 × 10²¹ V/m² where it is small."]}, "run_times": {"this_property": ["Our DFT code, r²SCAN single point with electric field gradients (10 atoms, 1,944 k-points): 13 s on 16 vCPUs (AMD EPYC).", "Our DFT code, r²SCAN single point with electric field gradients (10 atoms, 900 k-points): 31 s on 4 vCPUs (AMD EPYC).", "Together these used 5.5 vCPU-minutes."]}}